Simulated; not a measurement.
{"formula": "Ba2Au6GeSi", "space_group": "C2/m", "property": "plasma frequency and Fermi velocity", "method": {"name": "r²SCAN", "program": "The DFT code and BoltzTraP2 26.3.1", "known_error": "In our tests on 28 metals, its plasma frequencies missed the measured ones by 13% in the median and were mostly too high, most of all in the magnets Fe and FeSn, at 1.7 and 2.6 times the measured."}, "notes": ["BoltzTraP2 interpolated the bands from 1720 irreducible k-points. The sums over the Fermi surface are at 300 K, without spin–orbit coupling. The plasma frequency is Drude's, unscreened. All electrons are taken to have one mean free path λ, which isn't calculated. Correlations that make electrons heavier are left out."], "structure": {"cell": {"a": 11.724, "b": 6.786, "c": 7.169, "beta": 122.86}, "sites": [["Ba", "4i", 0.2837, 0, 0.8487], ["Au", "4i", 0.2537, 0, 0.3238], ["Au", "8j", 0.0346, 0.2172, 0.3251], ["Ge", "2a", 0, 0, 0], ["Si", "2d", 0, 0.5, 0.5]], "relaxed_in": "r²SCAN", "starting_structure": "a calculated one from the Alexandria database"}, "values": {"plasma_frequency_eV": 4.43, "rms_fermi_velocity_1e5_m_per_s": 7.47, "resistivity_times_mean_free_path_1e-16_ohm_m2": 19.7, "lowest_plasma_frequency_eV": 4.36, "highest_plasma_frequency_eV": 4.46, "resistivity_times_mean_free_path_along_best_axis_1e-16_ohm_m2": 19.3, "resistivity_times_mean_free_path_along_worst_axis_1e-16_ohm_m2": 20.0}, "ground_state": {"method": "r²SCAN", "program": "dft", "energy_above_hull_meV_per_atom": 64, "magnetic_order": "none"}, "notes_on_the_results": {"notes": ["The plasma frequency is 4.46 eV along b, 4.45 at 11° from the normal to the bc plane and 4.36 at 11° from c, with a root mean square of 4.43. On their own k-mesh, these sums have 0.32 states per eV and atom at the Fermi level.", "The resistivity times λ is 19.3 × 10⁻¹⁶ Ω m² at 18° from the normal to the ab plane, 19.9 along b and 20.0 at 18° from a, with a harmonic mean of 19.7.", "The remaining notes are on the crystal's structure and ground state.", "The crystal's structure is within 0.1 Å of space group R-3m."]}, "run_times": {"this_property": ["r²SCAN single point with band energies, 8 runs (10 atoms, 192 k-points): from 15 s (bands at 95 k-points) to 38 s (bands at 860 k-points) on 16 vCPUs, summing to 3.8 min.", "BoltzTraP2, band interpolation and Boltzmann transport, 4 runs (10 atoms, 5 bands): from 5 s (95 irreducible k-points) to 14 s (1,720 irreducible k-points) on 4 vCPUs (Intel Xeon), summing to 32 s.", "Together these used 63 vCPU-minutes."]}}